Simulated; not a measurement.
{"formula": "C15H14BrN", "space_group": "Cc", "property": "orbital make-up of the electronic states", "method": {"name": "r²SCAN+rVV10, with Löwdin's projections of the states", "program": "our DFT code", "known_error": "In our tests on 61 crystals, our DFT code and VASP agreed within 0.05 eV on a centre and 1 point on a share nine times in ten, but another choice of orbitals often changes a share by 10 to 60% of itself, and typically moves a centre by 0.1 eV, or by 0.3 for an early metal's d and 0.7 for a metal's p."}, "notes": ["Our DFT code projects the states on free atoms' orbitals, made orthogonal by Löwdin's method, and our own script averages over energy, so counts and shares are approximate.", "A shell's centre is the mean energy of the middle 80% of its filled states, over all its element's atoms, and its marks are the means around their 10% and 90% points. Its count includes its share of the bonds, so a formally empty shell has one too.", "What a shell has below the lowest energy that is counted, as in the 2s bands of N, O and F, is left out, so its count can be short.", "Energies are from the valence-band top, and states are counted down to −12 eV. A shell may have gaps between its marks, so its centre is a mean and needn't be a level. Weight in a distant band can pull a mark far out, and the centre too.", "The shares of the highest filled and the lowest empty state are means over any states that are degenerate with them. Those within 0.3 eV can differ, since a flatter band nearby can outweigh that state.", "The rest of the states lies in shells that aren't named, such as most elements' outer s, or in no orbital, as between the atoms.", "These states are calculated without spin–orbit coupling, which would split Br 4p.", "The remaining notes are on the crystal's structure and ground state.", "In a crystal of molecules, the gap in r²SCAN+rVV10 was typically 35 to 45% narrower than by G₀W₀ in our tests."], "values": {"filled_shells": {"C 2p": {"electrons_per_atom": 2.8, "centre_eV": -4.85, "lower_mark_eV": -9.2, "upper_mark_eV": -1.2}, "H 1s": {"electrons_per_atom": 0.7, "centre_eV": -5.46, "lower_mark_eV": -9.5, "upper_mark_eV": -2.9}, "N 2p": {"electrons_per_atom": 3.5, "centre_eV": -3.6, "lower_mark_eV": -8.3, "upper_mark_eV": -0.6}, "Br 4p": {"electrons_per_atom": 5.0, "centre_eV": -2.77, "lower_mark_eV": -5.9, "upper_mark_eV": -1.3}}, "shares_within_0.3_eV_of_the_valence_band_top_percent": {"C 2p": 74, "N 2p": 15, "H 1s": 6, "Br 4p": 2, "the rest": 3}, "shares_within_0.3_eV_of_the_conduction_band_bottom_percent": {"C 2p": 73, "N 2p": 19, "Br 4p": 2, "H 1s": 1, "the rest": 4}, "shares_of_the_highest_filled_state_percent": {"C 2p": 74, "N 2p": 16, "H 1s": 6, "Br 4p": 1, "the rest": 3}, "shares_of_the_lowest_empty_state_percent": {"C 2p": 73, "N 2p": 19, "Br 4p": 2, "H 1s": 2, "the rest": 4}}, "structure": {"cell": {"a": 7.201, "b": 15.108, "c": 11.452, "beta": 97.48}, "sites": [["C", "4a", 0, 0.0094, 0], ["C", "4a", 0.0033, 0.0823, 0.5129], ["C", "4a", 0.0432, 0.4497, 0.9098], ["C", "4a", 0.0508, 0.3616, 0.876], ["C", "4a", 0.0751, 0.141, 0.4235], ["C", "4a", 0.3606, 0.4723, 0.677], ["C", "4a", 0.3661, 0.4368, 0.1936], ["C", "4a", 0.3846, 0.0144, 0.215], ["C", "4a", 0.3928, 0.1024, 0.1828], ["C", "4a", 0.4248, 0.3357, 0.5643], ["C", "4a", 0.4288, 0.4342, 0.5803], ["C", "4a", 0.4378, 0.3809, 0.1129], ["C", "4a", 0.461, 0.0104, 0.828], ["C", "4a", 0.4769, 0.1654, 0.2624], ["C", "4a", 0.4882, 0.2583, 0.2308], ["H", "4a", 0.053, 0.1953, 0.1081], ["H", "4a", 0.0479, 0.1976, 0.8022], ["H", "4a", 0.0539, 0.0376, 0.9238], ["H", "4a", 0.1021, 0.4706, 0.9973], ["H", "4a", 0.1166, 0.3134, 0.9387], ["H", "4a", 0.1324, 0.1023, 0.3564], ["H", "4a", 0.1828, 0.1863, 0.4639], ["H", "4a", 0.3069, 0.3065, 0.6017], ["H", "4a", 0.3006, 0.4307, 0.7395], ["H", "4a", 0.3073, 0.4078, 0.2672], ["H", "4a", 0.3192, 0.0343, 0.6534], ["H", "4a", 0.3354, 0.1231, 0.0951], ["H", "4a", 0.4115, 0.3177, 0.4713], ["H", "4a", 0.4614, 0.318, 0.8796], ["N", "4a", 0.4358, 0.2888, 0.1273], ["Br", "4a", 0.4578, 0.1321, 0.87]], "relaxed_in": "r²SCAN+rVV10", "starting_structure": "a measured one from the Crystallography Open Database"}, "ground_state": {"method": "r²SCAN+rVV10", "program": "our DFT code", "energy_above_hull_meV_per_atom": 206, "magnetic_order": "none"}, "notes_on_the_results": {"notes": ["The remaining notes are on the crystal's structure and ground state.", "Its volume ends 8% smaller than in the measured structure from which it began. The calculation leaves out thermal and zero-point expansion."]}, "run_times": {"this_property": ["Our DFT code, r²SCAN+rVV10 single point with density of states (62 atoms, 48 k-points, 405-point k-mesh for the density of states): 3.0 min on 16 vCPUs (AMD EPYC)."]}}